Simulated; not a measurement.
{"property": "adsorption energy", "adsorbate": "CO2", "adsorbate_name": "carbon dioxide", "adsorbate_formula": "CO2", "surface": "bare θ-TaN(0001), ending in Ta", "series": ["Adsorption of oxidants on bare θ-TaN(0001), ending in Ta, changing the oxidant"], "definition": "The energy of the slab with one adsorbate, less those of the relaxed clean slab and the free adsorbate, so that a negative one means binding. It has no zero-point, thermal or spin–orbit term.", "method": "Plane-wave PAW DFT, with a dipole correction and Gaussian smearing of 0.2 eV, extrapolated to none. r²SCAN+rVV10 relaxed the slabs at a cutoff of 570 eV with a shifted 2×2 mesh, and their energies are single points with a shifted 3×3 mesh. rev-vdW-DF2 and vdW-DF2 each relaxed the lowest structure and its references again, with no search of its own (so a looser form may be lower in it) and with the slab scaled to its own lattice, at 510 eV (570 for vdW-DF2). The free adsorbate is in a box, at Γ with 0.01 eV of smearing. The DFT code's cutoffs are the middle of a smooth edge, and its single points have its search for lower electronic states. The slab's runs have no spin.", "slab": "The slab was cut from the bulk crystal, with 7 atomic layers, and Ta outermost on both sides. The lowest 3 are held at the bulk's places. Its cell has 48 Ta and 36 N, and one adsorbate on one side, which is 1.12 per nm².", "search": "The learned potential PET-MAD with D3 and another learned potential proposed poses from 208 starts and 24 further moves. DFT took a few steps in 12 trials, and went on to relax 4. The search was for the whole molecule, and didn't look for its reactions, whose products may lie much lower. Starts were put in contact, so a barrier may lie between the gas and a structure here.", "known_errors": "Against 5 measured energies of small molecules on RuO₂, IrO₂ and TiN, r²SCAN+rVV10 failed our check. It missed them by 0.47 eV on average (41% of their mean), mostly binding too strongly. The other methods' errors in the energies were 31% in rev-vdW-DF2, 17% in vdW-DF2 and 36% in RPBE. Against the RPA on its own structures, on Cu, Ru, Mo and TiN, r²SCAN+rVV10 bound molecules more strongly by 0.42 eV on average (44%, in 38 cases), and atoms and radicals by 0.45 eV (12%, in 17). rev-vdW-DF2 did so by 21% and 13%. In 70 random cases, two searches that were at least as thorough as this one differed by over 0.05 eV in five (by up to 1.2 eV, or about 50%), and in a sixth only one of them found a minimum with the molecule whole. So a lower structure is missed in a few per cent or more. In 25 cases, 1.3 to 2 times the area moved the energy by 0.02 eV on average (1%), and 0.19 at most. On ten metallic faces two more held layers moved CO's and O's energies by 0.06 eV on average (2%), and by 0.13 at most.", "notes": ["θ-TaN has the structure of WC, and isn't the usual hexagonal phase, ε. Barrier films are mostly cubic or amorphous.", "The energies here count from a higher, metastable form."], "adsorption_energy_eV": {"r²SCAN+rVV10": -2.36, "rev-vdW-DF2": -2.14, "vdW-DF2": -1.72}, "agreement": "The 3 functionals agree on the sign. They span 0.64 eV, or 27% of r²SCAN+rVV10's value.", "lower_product_from_another_start": {"about": "So in r²SCAN+rVV10 the whole adsorbate is at best metastable. The barrier to this wasn't calculated and may be high, and other products may lie lower.", "binding": "It is split into O (bonded to the surface's Ta) and CO (bonded to the surface's Ta). Within the adsorbate 1 C–O bond opened.", "energy_from_the_same_zero_eV": {"r²SCAN+rVV10": -5.89, "rev-vdW-DF2": -5.2, "vdW-DF2": -4.74}}, "log10_of_the_desorption_rate_per_s": {"about": "Only an estimate, which takes the binding energy for the barrier. Its prefactor of 1e16 per second is assumed, and could be off by two or three powers of ten. Each 0.1 eV of error in the energy is about another, and r²SCAN+rVV10 mostly binds too strongly, so the true rate is probably higher, and may lie outside the range. A reaction may come first.", "150 °C": {"r²SCAN+rVV10": -12, "range_over_the_functionals": [-12, -4]}, "300 °C": {"r²SCAN+rVV10": -5, "range_over_the_functionals": [-5, 1]}}, "in_r²SCAN+rVV10": {"geometry": {"about": "A bond here is a distance within 0.4 Å of the sum of two covalent radii, or 0.3 Å with H.", "binding": "2 of its O are each bonded to 1 Ta of the surface; its C is bonded to 1 Ta of the surface.", "bonds_to_the_surface": {"adsorbate O (which had bonds to 1 C) to surface Ta (which had 3 N among its neighbours)": {"ang": [2.02, 2.02], "bond_index_ICOBI": [0.66, 0.67]}, "adsorbate C (which had bonds to 2 O) to surface Ta (which had 3 N among its neighbours)": {"ang": [2.19], "bond_index_ICOBI": [0.67]}}, "height_of_its_lowest_C_over_the_outermost_Ta_ang": 1.6, "its_most_changed_bonds_free_and_adsorbed_ang": {"C–O": [[1.16, 1.337], [1.16, 1.337]]}, "angles_free_and_adsorbed_deg": {"at its bonded C": [[180.0], [115.8]]}, "largest_move_in_the_slab_but_for_H_ang": {"Ta": 0.12}, "shortest_distance_to_its_periodic_images_ang": 8.27}, "parts_of_the_energy_eV": {"straining_the_slab": 0.27, "straining_the_adsorbate": 4.58, "joining_the_two_in_those_shapes": -7.21}, "rVV10's_term_within_the_whole_eV": -0.26, "bader_charges_e": {"net_on_the_adsorbate's_atoms": -1.56, "at_its_closest_bonds_before_and_after": {"adsorbate O (which had bonds to 1 C)": [-1.17, -1.15], "adsorbate C (which had bonds to 2 O)": [2.34, 0.74], "surface Ta (which had 3 N among its neighbours)": [0.79, 1.16]}}, "dipole_of_the_free_adsorbate_debye": 0.0, "work_function_clean_and_covered_eV": [5.23, 5.45], "d_band_centre_of_the_clean_site_from_the_fermi_level_eV": {"Ta": 1.42}, "vibrations": {"about": "Harmonic and unscaled. The slab is fixed. Modes against the surface are rough, and those under 100 cm⁻¹ aren't listed.", "free_per_cm": [2416, 1361, 668, 668], "adsorbed_per_cm": [1144, 1042, 689, 482, 436, 433, 209, 203, 137], "change_of_zero_point_energy_on_adsorption_eV": -0.02}, "other_relaxed_structures": [{"binding": "Its C is bonded to 3 Ta of the surface; 1 of its O is bonded to 1 Ta of the surface; 1 of its O is bonded to 3 Ta of the surface.", "closest_bonds": ["adsorbate C (which had bonds to 2 O) to surface Ta (which had 3 N among its neighbours), 2.12 Å", "adsorbate C (which had bonds to 2 O) to surface Ta (which had 3 N among its neighbours), 2.32 Å"], "energy_from_the_same_zero_eV": -2.34}], "structure": {"about": "In Å, from the slab's nearest atom, with z along the outward normal.", "cell_ang": [[10.15, 0.0, 0.0], [-5.075, 8.79, 0.0], [0.0, 0.0, 26.0]], "adsorbate": ["O -2.56 0.90 1.92", "C -1.86 -0.17 1.51", "O -0.59 -0.23 1.92"], "nearest_atoms_of_the_slab": ["Ta 0.00 0.00 0.00", "Ta -2.65 1.53 0.00", "Ta -2.61 -1.47 -0.09", "N -1.74 0.04 -1.54", "Ta -5.15 0.04 -0.10", "Ta -0.04 -2.91 -0.10", "Ta -0.05 2.97 -0.12", "Ta 2.53 -1.43 -0.12", "Ta -5.15 3.01 -0.12", "N -4.29 1.52 -1.56"]}}, "as_the_other_functionals_relaxed_it": {"rev-vdW-DF2": {"lattice_longer_by_percent": 0.3, "bond_from_its_O_to_Ta_ang": 2.03}, "vdW-DF2": {"lattice_longer_by_percent": 2.7, "bond_from_its_O_to_Ta_ang": 2.06}}, "orbital_levels_from_the_vacuum_eV": {"about": "An empty level within 1.2 eV of the vacuum is left out.", "r²SCAN+rVV10": {"free_adsorbate": {"highest_filled": -9.39}}}, "runs_below": "They are those on the slab with its adsorbate, and any that ran out of memory. The references' had like inputs, and are left out with their warnings. The first steps were stopped after six on purpose, which the DFT code can call a failure.", "run_times": ["relaxations with a learned potential, and not DFT (87 atoms): 16 s on one shared H100.", "search for poses with the learned potential PET-MAD-S 1.6.0 and D3 (87 atoms): 705 s on 16 vCPUs (AMD EPYC).", "r²SCAN+rVV10 first steps from several poses in the DFT code, 4 runs (87 atoms): 589 to 1,452 s each on 8 vCPUs (AMD EPYC, Intel Xeon).", "r²SCAN+rVV10 relaxation, 2 runs (87 atoms): 147 to 638 s each on 8 vCPUs (AMD EPYC).", "r²SCAN+rVV10 forces at displaced structures, for vibrations, in the DFT code, 2 runs (87 atoms): 1,994 to 4,798 s each on 8 vCPUs (Intel Xeon).", "run in the DFT code that needed more memory, 3 runs: 405 to 1,517 s each on 8 vCPUs (AMD EPYC, Intel Xeon).", "r²SCAN+rVV10 single point, 2 runs (87 atoms): 492 to 784 s each on 16 vCPUs (AMD EPYC, Intel Xeon).", "r²SCAN+rVV10 single point, 3 runs (87 atoms): 520 to 1,400 s each on 8 vCPUs (AMD EPYC, Intel Xeon).", "rev-vdW-DF2 relaxation, 2 runs (87 atoms): 122 to 236 s each on 8 vCPUs (AMD EPYC, Intel Xeon).", "rev-vdW-DF2 single point, 2 runs (87 atoms): 285 to 333 s each on 8 vCPUs (Intel Xeon).", "vdW-DF2 relaxation, 2 runs (87 atoms): 195 to 474 s each on 8 vCPUs (AMD EPYC, Intel Xeon).", "vdW-DF2 single point, 2 runs (87 atoms): 404 to 430 s each on 8 vCPUs (Intel Xeon)."]}